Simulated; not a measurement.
{"formula": "Ca6SnO8", "space_group": "Fm-3m", "property": "elastic stiffness", "method": {"name": "r²SCAN, from the stresses under strains of about 1% with the atoms relaxed, at 0 K", "program": "dft", "known_error": "In our tests of r²SCAN on semiconductors and insulators without moments, the bulk modulus was typically 6% from the measured one (167 crystals), and the shear modulus 4%, mostly too high (57)."}, "notes": ["The constants are the independent ones, in Voigt's notation.", "The first three moduli are a polycrystal's, as Hill's means of Reuss's and Voigt's bounds, and they give the sound speeds and the Debye temperature. The hydrostatic bulk modulus is a single crystal's, in the limit of zero pressure. The minimum conductivity is Cahill's estimate of what vibrations alone would carry in the same solid fully disordered, at high temperature, and isn't the crystal's.", "An elastically stable crystal can still have unstable vibrations.", "The values leave out spin–orbit coupling.", "The remaining notes are on the crystal's structure and ground state.", "The gap in r²SCAN is typically 20 to 30% too narrow, by our tests."], "structure": {"cell": {"a": 9.522}, "sites": [["Ca", "24d", 0, 0.25, 0.25], ["Sn", "4a", 0, 0, 0], ["O", "8c", 0.25, 0.25, 0.25], ["O", "24e", 0.2208, 0, 0]], "relaxed_in": "r²SCAN", "starting_structure": "a calculated one, made by putting other elements into a structure from the Materials Project or the Crystallography Open Database and relaxing it with the learned potential PET-OMat"}, "values": {"bulk_modulus_GPa": 108, "shear_modulus_GPa": 70.7, "young_modulus_GPa": 174, "poisson_ratio": 0.23, "elastically_stable": true, "elastic_constants_GPa": {"C11": 205, "C12": 59.9, "C44": 69.5}, "density_g_per_cm3": 3.75, "hydrostatic_bulk_modulus_GPa": 108, "bulk_modulus_bounds_GPa": [108, 108], "shear_modulus_bounds_GPa": [70.7, 70.8], "universal_anisotropy_index": 0.01, "bulk_over_shear_modulus": 1.53, "young_moduli_along_x_y_z_GPa": [178, 178, 178], "linear_compressibilities_along_x_y_z_per_TPa": [3.08, 3.08, 3.08], "longitudinal_sound_speed_km_per_s": 7.35, "transverse_sound_speed_km_per_s": 4.34, "mean_sound_speed_km_per_s": 4.81, "debye_temperature_K": 589, "minimum_lattice_thermal_conductivity_W_per_m_K": 1.5}, "ground_state": {"method": "r²SCAN", "program": "dft", "energy_above_hull_meV_per_atom": 14, "magnetic_order": "none"}, "run_times": {"this_property": ["r²SCAN relaxation in a fixed cell for the elastic constants, 2 runs (15 atoms, 5×5×5 k-mesh): 13 s (5 steps) and 20 s (4 steps) on 16 vCPUs."]}}